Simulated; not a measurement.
{"material": "amorphous Si₃₀Ge₁₂Te₅₈", "nominal_atomic_percent": {"Ge": 12.0, "Si": 30.0, "Te": 58.0}, "how_its_cells_were_made": "A learned potential (a NEP) cooled 6 melts of about 100 atoms (starting temperature 1200 K) at 0.7 K/ps, under 0.3 GPa, and another, PET-MAD, annealed them. VASP, in r²SCAN+rVV10 without spin, then relaxed each glass's atoms and volume at 0 K. The melts were cooled under a load, which was chosen to bring six trial glasses near their measured densities. So fast a quench leaves more disorder than a real glass has, and the composition may really crystallise or unmix.", "cell": "Number 2 of 6. One cell's values scatter about the glass's.", "atoms_in_the_cell": {"Ge": 12, "Si": 30, "Te": 58}, "structure": {"method": "A learned potential's quench, last relaxed in r²SCAN+rVV10 by our DFT code.", "cubic_cell_side_angstrom": 14.972, "positions_angstrom": {"Ge": [[8.94, 11.05, 9.06], [8.38, 3.99, 2.28], [8.73, 14.59, 1.47], [3.31, 6.35, 2.01], [6.52, 10.48, 11.14], [6.82, 14.23, 8.47], [9.63, 8.38, 0.98], [10.59, 6.49, 10.71], [5.57, 7.29, 1.28], [14.12, 14.67, 12.04], [3.08, 8.21, 11.38], [13.82, 11.21, 13.47]], "Si": [[10.94, 11.31, 3.01], [12.67, 8.57, 8.45], [14.8, 9.53, 8.05], [5.8, 10.39, 7.22], [3.52, 1.43, 6.71], [10.41, 3.02, 10.9], [5.51, 5.42, 10.28], [14.6, 3.71, 3.15], [3.64, 2.73, 8.67], [14.92, 6.2, 6.82], [1.2, 14.06, 13.23], [0.0, 4.11, 0.89], [11.39, 4.06, 5.27], [8.24, 1.55, 13.74], [14.75, 1.97, 14.86], [6.69, 3.4, 10.66], [5.82, 1.19, 3.66], [2.28, 1.49, 4.72], [14.62, 9.63, 11.85], [13.76, 1.54, 3.5], [11.56, 4.55, 7.61], [1.79, 0.06, 9.78], [5.73, 9.53, 0.1], [13.06, 6.28, 8.23], [12.82, 8.57, 10.79], [8.65, 3.0, 9.39], [12.95, 5.18, 3.91], [1.57, 3.71, 4.42], [4.34, 9.68, 3.43], [11.95, 11.41, 6.76]], "Te": [[7.77, 12.94, 10.77], [5.35, 1.36, 10.02], [10.51, 12.78, 0.98], [7.75, 11.9, 6.68], [10.88, 9.12, 6.78], [9.11, 9.63, 3.36], [8.03, 9.74, 14.18], [11.11, 12.94, 4.93], [12.21, 13.1, 12.74], [5.93, 3.08, 2.03], [14.44, 11.27, 6.24], [2.1, 1.09, 14.44], [4.35, 10.2, 13.02], [6.77, 8.0, 7.29], [6.99, 14.48, 14.52], [1.66, 7.8, 7.72], [11.32, 12.38, 8.97], [2.99, 14.16, 7.72], [2.96, 13.57, 11.52], [14.11, 7.26, 4.69], [0.78, 10.86, 9.99], [9.04, 0.89, 8.1], [13.68, 6.16, 0.16], [10.68, 8.86, 12.07], [9.82, 2.07, 0.76], [7.76, 14.56, 3.85], [2.4, 4.64, 0.28], [12.34, 9.59, 0.02], [0.18, 0.16, 5.12], [7.9, 6.17, 0.61], [0.49, 3.75, 6.74], [13.36, 0.38, 1.29], [10.35, 4.75, 12.69], [13.24, 10.4, 2.55], [14.35, 14.45, 9.47], [3.81, 10.78, 5.63], [4.11, 5.84, 12.3], [3.41, 5.42, 4.47], [11.44, 1.66, 4.56], [11.55, 5.62, 1.87], [0.83, 12.17, 14.83], [1.72, 2.56, 10.25], [9.78, 0.78, 11.9], [3.62, 0.11, 3.11], [8.91, 4.64, 4.9], [6.61, 3.37, 13.2], [9.1, 5.14, 8.04], [13.61, 2.19, 12.64], [4.41, 5.05, 8.05], [6.01, 7.84, 3.82], [12.34, 2.73, 9.2], [4.54, 10.87, 9.29], [1.02, 7.99, 13.16], [6.91, 7.54, 10.03], [13.54, 6.06, 10.73], [5.94, 1.76, 6.11], [2.29, 8.77, 2.19], [5.35, 11.35, 1.83]]}}, "density": {"method": "The volume that VASP's r²SCAN+rVV10 gave after the learned potential's quench.", "known_error": "It was about 4% under the measured density in 32 chalcogenide glasses and films.", "g_per_cm3": 4.51}, "thermal_conductivity": {"method": "Calculated by the harmonic theory of Allen and Feldman, in r²SCAN+rVV10 without spin, by our plane-wave PAW DFT code. That relaxed the cell's atoms again at its volume, to 0.003 eV/Å, and found its force constants by perturbation theory, at 300 eV and Γ. They were interpolated to 4×4×4 wavevectors, with the long-ranged forces of the Born charges. A mode's diffusivity sums its couplings to the others by the heat flux, and we gave that sum's delta function a Gaussian's standard deviation of 0.36 meV, which is four spacings of the lower half of the modes. The modes have Bose–Einstein statistics, and the structure is frozen at every temperature. Anharmonicity, the long free paths of sound waves, any electrons' heat and a film's interfaces are left out.", "known_error": "It usually reads low, and it failed its check on changes. For about 35 chalcogenide glasses and films at room temperature, it gave a median of about 0.75 of the measured value, and 0.6 to 1.15 for eight in ten. Most bulk selenides read about 0.7, as did Ge₂Sb₂Te₅, the best-measured film, while one laboratory's films and two Te-rich glasses mostly read high. It followed the changes among bulk Ge–Ga–Se glasses, but among like tellurides it did worse than assuming none. Other temperatures are unchecked, and many such glasses soften or crystallise below 600 K.", "at_300_k_w_per_m_k": 0.133, "along_x_y_and_z_at_300_k_w_per_m_k": [0.12, 0.123, 0.157], "by_temperature_w_per_m_k": {"100 K": 0.122, "150 K": 0.128, "200 K": 0.131, "250 K": 0.132, "300 K": 0.133, "400 K": 0.134, "500 K": 0.135, "600 K": 0.135}}, "dielectric_response": {"method": "Perturbation theory in r²SCAN+rVV10 by our DFT code, on one shifted k-point, with the ions' part from the harmonic modes at Γ. One soft mode can dominate that part in a cell.", "known_error": "These weren't checked against measurements, and defect levels in a quenched cell's gap can inflate them. In 99 chalcogenide cells the electronic constant was a median 6% above that of a method in VASP, and the static one 9%. In this cell, the program warned that the k-points may be too few for this response.", "electronic_dielectric_constant": 11.4, "static_dielectric_constant": 17.8, "mean_born_charges_e": {"Ge": 2.01, "Si": 1.4, "Te": -1.14}}, "run_times": ["r²SCAN+rVV10 relaxation, perturbation theory with a field and Allen–Feldman sums in our DFT code (100 atoms): 943 s on 16 vCPUs (AMD EPYC)."]}